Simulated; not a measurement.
{"formula": "CuPuH2Cl8", "space_group": "P-1", "property": "magnetic ground state among collinear orders", "method": {"name": "r²SCAN+U+rVV10 (U = 3 eV on Cu)", "program": "dft", "known_error": "It can choose the wrong order, or give one to a crystal that really has none, and on three antiferromagnets of divalent Cu in our tests, r²SCAN with a U made the strongest coupling 1.3 to 1.9 times the measured one."}, "notes": ["The moments are spins alone, and a site's is that within a sphere whose radius is about 0.4 of its atom's shortest bond.", "A label such as Cl1 counts that element's sites, in the structure's order.", "The values with spin–orbit coupling rest on a further run, with no atom moved and the spins started along c. All the others leave it out. A small change in an actinide's spin doesn't show that the coupling matters little.", "A partly filled 5f shell has several states in r²SCAN, and a calculation can end in one that is up to 0.1 eV per atom above the lowest, with another gap and another ranking of the magnetic orders.", "The moments on plutonium are the spins alone, without the orbital moment, which opposes the spin and is usually as large or larger. The real moments on plutonium, and their order, may be quite different, or they may vanish.", "r²SCAN puts the filled 5f levels of plutonium too high and the empty ones too low, so the real gap may be much wider than r²SCAN's, as it was by 1.5 to 2 eV in our tests of three dioxides.", "With spin–orbit coupling a gap in r²SCAN+U+rVV10 is usually too narrow, so it needn't be nearer the real one than the gap without."], "caution": "Some of these results are doubtful; see the notes after them.", "values": {"magnetic_order": "ferrimagnetic", "kind_of_order_is_decided_in_this_method": false, "net_moment_μB_per_formula_unit": 3.0, "magnetisation_T": 0.13, "site_moments_μB": {"Cu": -0.59, "Pu": 3.87, "Cl1": -0.1, "Cl2": -0.1, "Cl3": -0.04}, "with_spin_orbit": {"sizes_of_spin_moments_μB": {"Cu": 0.59, "Pu": 3.69}, "net_spin_moment_μB_per_formula_unit": 2.87}, "without_it_on_the_same_k_points": {"sizes_of_spin_moments_μB": {"Cu": 0.59, "Pu": 3.87}, "net_spin_moment_μB_per_formula_unit": 3.0}, "list_of_orders": [{"order": "spins opposed in all of the Cu–Pu pairs at 3.68 Å, all of the Cu–Cu pairs at 6.01 Å and all of the Cu–Pu pairs at 6.32 Å", "energy_meV_per_magnetic_atom": -11.4}, {"order": "spins opposed in all of the Cu–Pu pairs at 3.68 Å, all of the Cu–Cu pairs at 6.01 Å and none of the Cu–Pu pairs at 6.32 Å", "energy_meV_per_magnetic_atom": -11.2}, {"order": "the ground state's order (spins opposed in all of the Cu–Pu pairs at 3.68 Å, none of the Cu–Cu pairs at 6.01 Å and all of the Cu–Pu pairs at 6.32 Å)", "energy_meV_per_magnetic_atom": -11.1}, {"order": "parallel spins", "energy_meV_per_magnetic_atom": 0}]}, "structure": {"cell": {"a": 6.006, "b": 7.344, "c": 7.299, "alpha": 119.99, "beta": 87.54, "gamma": 89.56}, "sites": [["Cu", "1a", 0, 0, 0], ["Pu", "1c", 0, 0.5, 0], ["H", "2i", 0.2766, 0.9913, 0.3492], ["Cl", "2i", 0.2206, 0.6957, 0.832], ["Cl", "2i", 0.224, 0.1366, 0.836], ["Cl", "2i", 0.2672, 0.6642, 0.2985], ["Cl", "2i", 0.2651, 0.1715, 0.3549]], "relaxed_in": "r²SCAN+U+rVV10 (U = 3 eV on Cu)", "starting_structure": "a calculated one from the Alexandria database"}, "ground_state": {"method": "r²SCAN+U+rVV10", "program": "dft", "energy_above_hull_meV_per_atom": 35}, "notes_on_the_results": {"notes": ["By their coarse meshes of k-points, the list's energies can be several meV off.", "The crystal's relaxation moved far from the starting structure.", "The magnetic order is undecided, since the lowest states are too close to rank with confidence. One of them has opposed spins and no net moment, and the values are for another. Spins are opposed in all of the Cu–Pu pairs at 3.67 Å.", "This is the lowest state found from 17 collinear starts. The list's distances and energies, per Cu or Pu atom, are from rougher runs with fewer k-points, on the structure relaxed from parallel spins. With the two compared states relaxed and with the full k-points, this state lies 11.2 meV per Cu or Pu atom below parallel spins. The order that is lowest in the list ends 0.5 meV per Cu or Pu atom above this one. The gap depends on the order: in r²SCAN+U+rVV10 and on the same k-points, another state, with opposed spins and no net moment, has a gap that is 0.06 eV wider. The list leaves out further states, from −10.4 up.", "The electrons with a U may settle in several states, and this is the lowest that a search found in this cell."]}}